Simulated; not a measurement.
{"film": "amorphous In–Ga–Zn oxide (In:Ga:Zn = 4:1:1)", "defect": "one added H", "method": "Plane-wave PAW DFT in VASP 6.6.1, with the potentials In_d, Ga_d_GW, Zn, O and H, at 450 eV, in a periodic amorphous cell of about 72 metal atoms, made self-consistent at the one k-point (¼, ¼, ¼). Each run begins with a rough one in PBEsol, which in a charged cell gives a BRMIX warning, as it starts from neutral atoms. Every run is a single point at a structure that r²SCAN relaxed in our DFT code, in a cell that a learned potential had quenched. A defect's structure is a minimum from a search about one site. It needn't be the lowest there, nor its charge the stable one. The cell has one defect for about 100 O, and a uniform background cancels any charge. Its O are matched to the perfect film's by the least movement, which also names any vacant site, and a distance from the defect is from the nearest of that site and its H. r²SCAN and LAK are meta-GGAs, and HSE06 is a screened hybrid. A quadrupole coupling, as NMR sees it, is C_Q = eQV_zz/h, where V_zz is the largest principal value in size of the electric field gradient at the nucleus, with the atoms at rest and no spin. η is that tensor's asymmetry, from 0 to 1, and near 1 the sign of C_Q means little. Q is 2.85783 for ²H, −25.58 for ¹⁷O, 772 for ¹¹⁵In, 107 for ⁷¹Ga and 122 for ⁶⁷Zn, in mb (Pyykkö, Mol. Phys. 116, 1328, 2018), the last good to 8%. The cores are frozen, so their polarisation is left out. The atoms described are any H, any hydroxyl's O, the nearest metal to any H on metal and, where electrons are trapped, the nearby metal or pair of metals whose spheres gain most s electrons in r²SCAN. Beside an H, those must also match the metals that hold the electrons in our DFT code. If that leaves no O or no metal, the most changed one is added, which is that within 4 Å whose 1s level the defect moves most, up or down. In, Ga and Zn count as bonded to O within 2.65, 2.35 and 2.5 Å, and to H within 2.45, 2.2 and 2.25, and H to O within 1.3.", "film's_making": "The film is modelled by 7 cubic, periodic and stoichiometric cells of 174 atoms, with no surface and no hydrogen of their own. A learned potential cooled each from a melt, at 10 K/ps from 1,900 to 700 K, at no pressure. 1 more of this film's cells was dropped for beginning to crystallise. r²SCAN relaxed the cells to zero pressure, though a cube keeps a shear stress of about 1 GPa, and aged them: it put a vacancy (neutral, and +2) or a proton at each O, or a hydride beside each metal atom, relaxed, undid that and relaxed again, and kept any form that was over 0.04 eV lower with no O–O or metal–metal bond. A wider search can still find lower ones. A sputtered or ALD film isn't made so, and its structure may differ.", "known_errors": "Against PySCF's r²SCAN with all electrons in 11 small molecules, the gradients at In, Ga and Zn were on average 10 to 12% too small with the usual potentials, and 2 to 4% with semicore ones, which free the next s and p shells. With either they were about 4% too small at O, and 3% too large at H. In four cells of amorphous InGaZnO₄, semicore potentials raised In's by 10%, Ga's by 9% and Zn's by 4%. No value here is corrected for that. In five defects' cells with the usual potentials, a cutoff of 600 eV or four k-points moved an element's in r²SCAN by under 1% on average. No larger cell was tried, and no second code has repeated a film.", "lab_check": "Against seven measured couplings of Zn, Ga and O in crystalline oxides and hydroxides, r²SCAN's median miss was 20%, which misses our bar of 15%, LAK's 20% and HSE06's 18%. r²SCAN's were 20 to 26% too small at three Ga, 43% at the one Zn, and up to 17% too large at three O. With semicore potentials, which we tried afterwards, its median miss was 18%. We found none at In or H, or in a film.", "series": "Quadrupole couplings: added H atoms in amorphous In–Ga–Zn oxide (In:Ga:Zn = 4:1:1)", "cell": {"name": "cell 1, site 98", "atoms_with_no_defect": "In48 Ga12 Zn12 O102", "side_Å": 13.16, "film's_density_g/cm³": 6.37}, "charge": "+1", "hydrogen_is": "a hydroxyl", "atoms_within_4_Å_of_the_defect_or_described_below,_by_their_numbers_in_this_cell,_xyz_in_Å": "H 174: 0.00 0.00 0.00; O 106: 0.04 0.94 -0.30; O 143: -0.49 -1.63 0.39; O 120: 1.02 0.78 2.24; In 0: -0.45 0.99 -2.35; In 19: 1.78 1.79 0.63; In 20: -1.78 -0.92 1.84; O 117: -1.46 -0.84 -2.59; In 12: -1.37 -2.53 -1.38; O 124: -3.05 0.44 0.89; O 98: -2.30 1.76 -1.58; O 82: 1.96 -2.07 1.97; O 81: 3.42 0.71 -0.16; In 23: -2.45 2.46 0.47; O 93: 1.48 1.09 -3.05; In 14: 0.60 -3.44 0.96; In 7: -3.46 -0.03 -1.27; In 17: 3.46 -1.41 0.62; O 78: 1.76 3.55 -0.38; O 169: -3.36 -2.03 -0.72", "about_this_form": ["This form is a minimum in r²SCAN, but not in HSE06. Relaxing it in HSE06 in our DFT code led to another structure, with a move of 0.7 Å and a formation energy about 0.1 eV lower. All values here, HSE06's included, are at r²SCAN's structure."], "nuclei": [{"nucleus": "²H of atom 174", "is": "a hydroxyl's H", "neighbours_(and_how_many_O_each_metal_has)": "nearest O at 0.990 and 1.75 Å; its O has In at 2.11 Å (5 O), In at 2.15 Å (5 O)", "C_Q_MHz": {"r²SCAN": 0.216, "LAK": 0.215, "HSE06": 0.217}, "η": {"r²SCAN": 0.04, "LAK": 0.04, "HSE06": 0.04}}, {"nucleus": "¹⁷O of atom 106", "is": "a hydroxyl's O", "neighbours_(and_how_many_O_each_metal_has)": "In at 2.11 Å (5 O), In at 2.15 Å (5 O); H at 0.990 Å", "from_the_defect_Å": 0.99, "in_the_perfect_film": "In at 2.06 Å (5 O), In at 2.09 Å (5 O), In at 2.11 Å (5 O)", "moved_from_there_Å": 0.42, "in_the_perfect_film_in_r²SCAN": {"C_Q_MHz": 4.76, "η": 0.34}, "C_Q_MHz": {"r²SCAN": -4.96, "LAK": -5.22, "HSE06": -5.0}, "η": {"r²SCAN": 0.79, "LAK": 0.64, "HSE06": 0.85}}, {"nucleus": "¹¹⁵In of atom 23", "is": "the most changed metal within 4 Å", "neighbours": "O at 2.06, 2.12, 2.15, 2.17 and 2.23 Å; nearest metal In at 3.16 Å", "from_the_defect_Å": 3.5, "in_the_perfect_film": "O at 2.06, 2.10, 2.11, 2.15 and 2.19 Å; nearest metal In at 3.21 Å", "moved_from_there_Å": 0.64, "in_the_perfect_film_in_r²SCAN": {"C_Q_MHz": 230, "η": 0.57}, "C_Q_MHz": {"r²SCAN": 313, "LAK": 310, "HSE06": 326}, "η": {"r²SCAN": 0.39, "LAK": 0.39, "HSE06": 0.39}}], "other_atoms_within_4_Å": {"columns": "the atom (and its neighbours), its distance from the defect in Å, C_Q in MHz in the perfect film in r²SCAN, the same here in r²SCAN, LAK and HSE06, and η here in r²SCAN", "rows": ["O 143 (In3) 1.74 5.31 -4.00 -3.83 -4.15 0.92", "O 120 (In3) 2.58 4.07 4.34 4.02 4.59 0.10", "In 0 (5 O) 2.59 282 264 259 279 0.76", "In 19 (5 O) 2.60 229 -252 -251 -266 0.52", "In 20 (4 O) 2.72 -256 220 215 231 0.70", "O 117 (In4, was In3) 3.09 4.42 3.03 2.81 3.19 0.72", "In 12 (5 O) 3.20 212 273 270 285 0.54", "O 124 (In4) 3.21 -1.53 -1.83 -1.67 -1.96 0.81", "O 98 (In4) 3.30 -1.39 -1.55 -1.45 -1.62 0.63", "O 82 (In4) 3.47 2.76 2.81 2.68 2.87 0.38", "O 81 (In3Zn) 3.50 1.50 1.45 1.44 1.49 0.59", "O 93 (In2Zn2) 3.56 1.76 -2.56 -2.36 -2.73 0.76", "In 14 (6 O) 3.63 160 162 160 168 0.89", "In 7 (6 O, was 5 O) 3.69 -251 -238 -235 -251 0.36", "In 17 (5 O) 3.79 -329 -345 -342 -366 0.89", "O 78 (In3) 3.98 4.94 4.90 4.42 5.20 0.38", "O 169 (In2Ga) 3.99 5.74 5.01 4.69 5.21 0.28"]}, "run_times": ["r²SCAN ground state, with core levels and field gradients, in VASP, 2 runs (174 to 175 atoms): 475 to 758 s each on 16 vCPUs (AMD EPYC, Intel Xeon).", "LAK ground state, with core levels and field gradients, in VASP (175 atoms): 1,079 s on 16 vCPUs (AMD EPYC).", "HSE06 ground state, with core levels and field gradients, in VASP (175 atoms): 2,484 s on 16 vCPUs (Intel Xeon)."]}